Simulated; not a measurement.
{"formula": "Tl2S5", "space_group": "P2_12_12_1", "property": "Bader charges", "method": {"name": "r²SCAN+rVV10, with Bader's analysis of the density", "program": "our DFT code", "known_error": "In our tests on over 100 crystals, our DFT code's and VASP's mean charges of an element differed by 0.01 e in the median, and by about 0.3 e at most, in perchlorates, where our DFT code's match a calculation with all the electrons."}, "notes": ["Sites are numbered by element in the order of the structure's list, and are given only where an element's atoms differ by 0.05 e or more.", "A Bader charge is not an oxidation state: in a salt it's usually smaller, and in an alloy it also counts how the atoms share the space.", "Our own script averages the atoms' charges, and gives any maximum of the density on a bond between two like atoms of a non-metal or metalloid to those atoms.", "The values leave out spin–orbit coupling.", "The remaining notes are on the crystal's structure and ground state.", "The gap in r²SCAN+rVV10 is typically 20 to 30% too narrow, by our tests."], "structure": {"cell": {"a": 6.53, "b": 6.656, "c": 16.552}, "sites": [["Tl", "4a", 0.075, 0.2047, 0.3516], ["Tl", "4a", 0.1635, 0.4018, 0.9684], ["S", "4a", 0.0683, 0.7473, 0.327], ["S", "4a", 0.0745, 0.6211, 0.6997], ["S", "4a", 0.082, 0.3687, 0.6247], ["S", "4a", 0.0759, 0.9339, 0.9792], ["S", "4a", 0.2692, 0.8312, 0.6493]], "relaxed_in": "r²SCAN+rVV10", "starting_structure": "a measured one from the Crystallography Open Database"}, "values": {"mean_charges_e": {"Tl": 0.63, "S": -0.25}, "charges_of_unlike_sites_e": {"S1": -0.47, "S2": -0.05, "S3": -0.13, "S4": -0.49, "S5": -0.12}, "mean_basin_volumes_Å3": {"Tl": 28.9, "S": 24.4}}, "ground_state": {"method": "r²SCAN+rVV10", "program": "our DFT code", "energy_above_hull_meV_per_atom": 0, "magnetic_order": "none"}, "run_times": {"this_property": ["Our DFT code, r²SCAN+rVV10 single point with Bader charges (28 atoms, 60 k-points): 60 s on 16 vCPUs (AMD EPYC)."]}}